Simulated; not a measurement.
{"formula": "Li3Pt2Si", "space_group": "I4_1/amd", "property": "relaxed structure and formation energy", "method": {"name": "r²SCAN", "program": "our DFT code", "known_error": "On alloys and other crystals with few anions or none in our tests, it missed measured formation enthalpies by 0.05 eV per atom and volumes by 1.5% on average. Its competing phases and elements may have used any of our builds. Put on one zero, their energies agreed within 0.13 meV per atom in nine of ten, but about one magnetic run in fifty ended in another state."}, "notes": ["A learned potential took the relaxation's first steps, and DFT finished it. No distortion of lower symmetry was looked for, except any that an order of spins or orbitals brings, so the crystal may be unstable against one.", "The values with spin–orbit coupling rest on a further run, with no atom moved. All the others leave it out. In our tests on six compounds, our DFT code and VASP differed by 0.01 eV per atom on average in the coupling's effect on the formation energy.", "The hull is built from a list of measured and predicted phases of these elements, in the same method. Most of those were relaxed by a learned potential and then loosely by DFT, which in a few left the potential's cell as it was.", "In our tests the cohesive energies of 22 transition metals missed by 0.4 eV per atom on average, and a compound carries its elements' errors in proportion.", "The states at the Fermi level are averaged over about 0.1 eV.", "A label such as Li1 counts that element's sites, in the structure's order.", "The formation energy is relative to bcc Li, fcc Pt and diamond Si."], "caution": "Some of these results are doubtful; see the notes after them.", "values": {"formation_energy_eV_per_atom": -0.741, "energy_above_hull_meV_per_atom": 1, "cohesive_energy_eV_per_atom": 4.2, "band_gap_eV": 0.0, "states_at_fermi_level_per_eV_per_atom": 0.25, "unenhanced_sommerfeld_coefficient_mJ_per_K2_per_mol_of_atoms": 0.6, "density_g_per_cm3": 9.35, "volume_Å3_per_atom": 13.0, "magnetic_order": "none", "formation_energy_with_spin_orbit_eV_per_atom": -0.72, "band_gap_with_spin_orbit_eV": 0.0, "states_at_fermi_level_with_spin_orbit_per_eV_per_atom": 0.27, "dimensions_of_bonding": 3, "is_polar": false, "nearest_neighbours_Å": {"Li–Pt": 2.47, "Pt–Si": 2.47, "Li–Li": 2.57}, "neighbours": {"Li1": "4 Pt at 2.47 Å, 4 Li at 2.57 Å and 4 Si at 2.86 Å", "Li2": "4 Li at 2.57 Å, 2 Si at 2.57 Å and 6 Pt (2 at 2.69 and 4 at 2.86 Å)", "Pt": "8 Li (2 at 2.47, 2 at 2.69 and 4 at 2.86 Å), 2 Si at 2.47 Å and 2 Pt at 2.81 Å", "Si": "4 Pt at 2.47 Å and 8 Li (4 at 2.57 and 4 at 2.86 Å) [distorted cuboctahedron]"}, "lowest_mixture_of_other_formulas": [{"formula": "Li4Pt3Si", "space_group": "R32", "share_of_atoms": 0.667, "formation_energy_eV_per_atom": -0.753, "structure_is_from": "the Materials Project"}, {"formula": "Li2PtSi", "space_group": "P4_2/mmc", "share_of_atoms": 0.333, "formation_energy_eV_per_atom": -0.719, "structure_is_from": "our own calculations"}], "energy_above_that_mixture_meV_per_atom": 1}, "structure": {"origin_choice": 2, "cell": {"a": 4.039, "c": 19.125}, "sites": [["Li", "4a", 0, 0.75, 0.125], ["Li", "8e", 0, 0.25, 0.0417], ["Pt", "8e", 0, 0.25, 0.1991], ["Si", "4b", 0, 0.25, 0.375]], "relaxed_in": "r²SCAN", "before_relaxation": {"source": "a guess, made by putting other elements into another crystal's structure, and relaxing or resizing it with learned potentials", "space_group": "I4_1/amd", "origin_choice": 2, "cell": {"a": 4.049, "c": 19.068}, "sites": [["Li", "4a", 0, 0.75, 0.125], ["Li", "8e", 0, 0.25, 0.0416], ["Pt", "8e", 0, 0.25, 0.1992], ["Si", "4b", 0, 0.25, 0.375]]}}, "notes_on_the_results": {"notes": ["Learned potentials relaxed some other structures of this formula and put them higher, and DFT didn't calculate them, so one may still be lower. The nearest is in space group C2/c, and is estimated to lie about 50 meV per atom higher.", "The relaxed crystal is itself among the listed phases, one built by analogy with a form of Li₃Pd₂Si.", "No lower state came from starting with parallel spins."]}, "run_times": {"relaxation_and_ground_state": ["The learned potential PET-MAD, first guess at the structure, which DFT may not use (12 atoms): 7 s on 4 vCPUs (AMD EPYC).", "Our DFT code, r²SCAN single point, 5 runs (12 atoms): from 8 s (243 k-points, light settings) to 25 s (576 k-points) on 4 vCPUs (Intel Xeon), summing to 85 s.", "Our DFT code, r²SCAN relaxation (12 atoms, 243 k-points, 5 steps): 9 s on 16 vCPUs (Intel Xeon).", "Our DFT code, r²SCAN single point with band energies (12 atoms, 288 k-points, bands at 157 k-points): 8 s on 16 vCPUs (Intel Xeon).", "Our DFT code, r²SCAN single point with density of states (12 atoms, 147 k-points, 1,176-point k-mesh for the density of states): 21 s on 4 vCPUs (Intel Xeon).", "Our DFT code, r²SCAN+SOC single point with density of states (12 atoms, 147 k-points, 1,176-point k-mesh for the density of states): 26 s on 16 vCPUs (Intel Xeon).", "Together these used 19 vCPU-minutes."]}}